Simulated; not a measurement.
{"formula": "CaPO3F·2H2O", "space_group": "P-1", "property": "large polarons", "method": {"name": "r²SCAN+rVV10, by Fröhlich's model and Feynman's solution of it, from the band masses, the Born charges and the vibrations at Γ, with the response to a field in r²SCAN", "program": "dft", "known_error": "In our tests on six simple semiconductors and halides, the electrons' coupling lay within 20% of the value that follows from measurements in five (listed by Devreese, arXiv:cond-mat/0004497) and was half of it in CuCl (whose measured phonon we took from memory), and holes, edges of d or f bands and compounds of Pb, Bi or Po weren't tested."}, "notes": ["Masses are in electron masses, at the polar phonons' energy from each band edge, and α is the Fröhlich coupling. The model leaves out short-range forces, which can trap a carrier whatever its α.", "Here k is in the reciprocal vectors of the cell that is given.", "The remaining notes are on the crystal's structure and ground state.", "The gap in r²SCAN+rVV10 is typically 20 to 30% too narrow, by our tests."], "caution": "Some of these results are doubtful; see the notes after them.", "structure": {"cell": {"a": 5.702, "b": 5.96, "c": 8.252, "alpha": 109.26, "beta": 92.33, "gamma": 113.85}, "sites": [["Ca", "2i", 0.0251, 0.3282, 0.1493], ["H", "2i", 0.1129, 0.8656, 0.3668], ["H", "2i", 0.1937, 0.7764, 0.5101], ["H", "2i", 0.2255, 0.2943, 0.4785], ["H", "2i", 0.394, 0.2122, 0.3395], ["P", "2i", 0.4445, 0.1494, 0.8469], ["O", "2i", 0.0804, 0.7103, 0.3949], ["O", "2i", 0.2528, 0.1493, 0.967], ["O", "2i", 0.2238, 0.2152, 0.3549], ["O", "2i", 0.2692, 0.6963, 0.0671], ["O", "2i", 0.3601, 0.8678, 0.7162], ["F", "2i", 0.4128, 0.3066, 0.7306]], "relaxed_in": "r²SCAN+rVV10", "starting_structure": "a measured one from the Crystallography Open Database"}, "values": {"electron_frohlich_coupling": 2.68, "electron_polaron_binding_meV": 191, "electron_polaron_mass_m_e": 0.91, "hole_frohlich_coupling": 10.2, "hole_polaron_binding_meV": null, "hole_polaron_mass_m_e": null, "mean_longitudinal_polar_phonon_meV": 69}, "ground_state": {"method": "r²SCAN+rVV10", "program": "dft", "energy_above_hull_meV_per_atom": 27, "magnetic_order": "none"}, "notes_on_the_results": {"notes": ["ε∞ is 2.36 and ε₀ is 5.67, and 1/ε∞ − 1/ε₀, as a mean over directions, is 0.246. The longitudinal polar modes that screen most lie between 31 and 151 meV. One mean stands for them only roughly.", "Electrons, at Γ: the conductivity mass is 0.53, and α uses ⟨√m⟩² = 0.53. Summed over the polar modes, α is 2.68, and with a mean phonon of 69 meV the length √(ħ/2mω) is 10.2 Å. The polaron is bound by 191 meV, and its mass is 0.91.", "Holes, at a point near k = (0.12, 0.19, 0.21): the conductivity mass is 6.7, and α uses ⟨√m⟩² = 7.7. Summed over the polar modes, α is 10.23, and with a mean phonon of 68 meV the length √(ħ/2mω) is 2.7 Å. The polaron is bound by 955 meV, and its mass is 1700. With the band's anisotropy, the coupling is taken to add to the polaron's mass as α = 11.68 would in a round band. By direction and band, the masses run from about 3.7 to 15 or more, so one mass stands for them only roughly. The polaron's binding and mass count as no value, since so strongly coupled a carrier may well trap itself and hop, which a large polaron's model doesn't describe.", "The remaining notes are on the crystal's structure and ground state.", "Its volume ends 5% smaller than in the measured structure from which it began. The calculation leaves out thermal and zero-point expansion."]}, "run_times": {"this_property": ["r²SCAN+rVV10 finite-difference Γ-point phonons with their ground state (24 atoms, 48 k-points): 4.1 min on 16 vCPUs (AMD EPYC).", "r²SCAN DFPT permittivity and Born charges with their ground state (24 atoms, 48 k-points, further k-points of its own for the field's response): 16 s on 16 vCPUs (AMD EPYC).", "r²SCAN+rVV10 single point with band energies, 3 runs (24 atoms, 48 k-points): from 5 s (bands at 1 k-point) to 18 s (bands at 393 k-points) on 16 vCPUs (AMD EPYC), summing to 34 s.", "Together these used 79 vCPU-minutes."]}}